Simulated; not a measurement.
{"formula": "Sr5P3", "space_group": "P6_3/mcm", "property": "Bader charges", "method": {"name": "r²SCAN+rVV10, with Bader's analysis of the density", "program": "our DFT code", "known_error": "In our tests on over 100 crystals, our DFT code's and VASP's mean charges of an element differed by 0.01 e in the median, and by about 0.3 e at most, in perchlorates, where our DFT code's match a calculation with all the electrons."}, "notes": ["Sites are numbered by element in the order of the structure's list, and are given only where an element's atoms differ by 0.05 e or more.", "A Bader charge is not an oxidation state: in a salt it's usually smaller, and in an alloy it also counts how the atoms share the space.", "Our own script averages the atoms' charges, and gives any maximum of the density on a bond between two like atoms of a non-metal or metalloid to those atoms.", "Electrons between the atoms, as in an electride, count as an atom's unless the density has a maximum there."], "caution": "The crystal's structure or ground state is in some doubt; see the notes after the results.", "structure": {"cell": {"a": 8.774, "c": 7.097}, "sites": [["Sr", "4d", "1/3", "2/3", 0], ["Sr", "6g", 0.2562, 0, 0.25], ["P", "6g", 0.609, 0, 0.25]], "relaxed_in": "r²SCAN+rVV10", "starting_structure": "a calculated one, made by putting other elements into a structure from the Materials Project or the Crystallography Open Database and relaxing it with the learned potential PET-OMat"}, "values": {"mean_charges_e": {"Sr": 1.32, "P": -2.07}, "charges_of_unlike_sites_e": {"Sr1": 1.37, "Sr2": 1.29}, "mean_basin_volumes_Å3": {"Sr": 21.5, "P": 40.3}, "electrons_outside_the_atoms_per_formula_unit": 0.39}, "ground_state": {"method": "r²SCAN+rVV10", "program": "our DFT code", "energy_above_hull_meV_per_atom": 0, "magnetic_order": "ferromagnetic", "kind_of_order_is_decided_in_this_method": false}, "notes_on_the_results": {"notes": ["The density has maxima away from the nuclei, whose 0.39 electrons per formula unit belong to no atom.", "The basins leave out 4% of the cell, where the density is under 0.001 electrons per bohr³ or belongs to no atom.", "The remaining notes are on the crystal's structure and ground state.", "Learned potentials relaxed some other structures of this formula and put them higher, and DFT didn't calculate them, so one may still be lower.", "The magnetic order is undecided, since a rougher run with opposed spins, which are slight within the atomic spheres, ended near or below parallel spins and wasn't followed up. DFT often gives a metal weak moments that the real one lacks, so this one's may not be real.", "The ground state's bands, in r²SCAN+rVV10, touch or overlap only slightly, and that functional can close a real gap."]}, "run_times": {"this_property": ["Our DFT code, r²SCAN+rVV10 single point with Bader charges (16 atoms, 252 k-points, spin-polarised): 27 s on 16 vCPUs (AMD EPYC)."]}}